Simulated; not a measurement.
{"formula": "MgO", "space_group": "Fm-3m", "property": "relaxed structure and ground state", "method": {"name": "revPBE+D3", "program": "dft", "in_general": "The crystal is relaxed with density functional theory in a plane-wave PAW code, using revPBE+D3, with spin. That is revPBE, a GGA functional, with the D3(BJ) correction for dispersion forces. DFT starts from a learned potential's guess (PET-MAD or PET-OMat) where that lies near the starting structure, and from the starting structure too where the guess goes far. A few collinear magnetic orders are tried wherever a moment survives, and the relaxation keeps the starting symmetry unless such an order lowers it. All this is at 0 K, for perfectly ordered crystals, without zero-point energy, spin–orbit coupling or a Hubbard U."}, "values": {"volume_Å3_per_atom": 9.24, "density_g_per_cm3": 3.62, "formation_energy_eV_per_atom": -2.804, "band_gap_eV": 4.93, "least_direct_gap_eV": 4.93, "magnetic_order": "none"}, "structure": {"cell": {"a": 4.197}, "sites": [["Mg", "4a", 0, 0, 0], ["O", "4b", 0.5, 0.5, 0.5]], "relaxed_in": "revPBE+D3", "starting_structure": "a measured one from the Crystallography Open Database", "before_relaxation": {"space_group": "Fm-3m", "cell": {"a": 4.212}, "sites": [["Mg", "4a", 0, 0, 0], ["O", "4b", 0.5, 0.5, 0.5]]}}, "measured": ["Measured at 298 K: a = 4.212 Å (Fiquet et al., Physics and Chemistry of Minerals, 1999; COD 9006768). The relaxed volume is 1.1% smaller."], "notes_on_the_results": {"notes": ["Relaxed MgO: space group Fm-3m, 2 atoms in the primitive cell, 9.24 Å³ per atom, 3.62 g/cm³", "Neighbours: Mg has 6 O at 2.10 Å [MgO₆ octahedron]. O has 6 Mg at 2.10 Å. The shortest Mg–Mg distance is 2.97 Å.", "Formation energy: −2.804 eV per atom, from hcp Mg (space group P6_3/mmc) and O₂ molecules.", "Magnetism: no moments survive from a start with parallel spins.", "Band gap (revPBE+D3): 4.93 eV, direct, at Γ."]}, "run_times": {"this_calculation": ["revPBE+D3 single point, 2 runs (2 atoms): 1 s (8×8×8 k-mesh, spin-polarised) and 1 s (2,000 k-points) on 4 vCPUs (Intel Xeon).", "revPBE+D3 relaxation (2 atoms, 8×8×8 k-mesh, 4 steps): 4 s on 4 vCPUs (Intel Xeon).", "revPBE+D3 single point with band energies, 2 runs (2 atoms, 8×8×8 k-mesh): 1 s (bands at 108 k-points) and 1 s (bands at 2 k-points) on 4 vCPUs (Intel Xeon).", "s-dftd3, D3 dispersion energies at several volumes (2 atoms): 1 s on 4 vCPUs (AMD EPYC).", "Together these used 36 vCPU-seconds."]}}